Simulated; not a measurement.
{"formula": "Ba2SbO2SI", "space_group": "P2_1/m", "property": "Mössbauer parameters", "of": {"nucleus": "121Sb"}, "method": {"name": "r²SCAN+rVV10", "program": "dft", "known_error": "In our tests its isomer shifts missed 16 measured ones by 0.5 mm/s on average, and its quadrupole couplings missed 83 measured ones of various elements, three of them Sb's, by 10% in the median."}, "notes": ["The parameters are for atoms at rest. Velocities are for the γ ray of 37.13 keV. The coupling is eQVzz, for the ground level's tabulated quadrupole moment Q of −543 mb (Stone, IAEA, INDC(NDS)-0833, 2021).", "The isomer shift is against InSb, from the density at the nucleus by a straight line that is fitted to the measured shifts of 16 sites. In our tests that line put InSb itself at +0.47 mm/s, and not at zero. How well it ranks similar crystals hasn't been tested.", "Spin–orbit coupling is left out, which can move the gradients at and beside Sb and I. In our tests it moved some heavy elements' by next to nothing, and Bi's in Bi₂Se₃ by over half.", "The remaining notes are on the crystal's structure and ground state.", "The gap in r²SCAN+rVV10 is typically 20 to 30% too narrow, by our tests."], "structure": {"cell": {"a": 7.739, "b": 6.052, "c": 8.004, "beta": 92.65}, "sites": [["Ba", "2e", 0.0814, 0.25, 0.3423], ["Ba", "2e", 0.3342, 0.25, 0.8215], ["Sb", "2e", 0.6367, 0.25, 0.4666], ["O", "4f", 0.2041, 0.5121, 0.5838], ["S", "2e", 0.4716, 0.25, 0.2012], ["I", "2e", 0.8656, 0.25, 0.8992]], "relaxed_in": "r²SCAN+rVV10", "starting_structure": "a calculated one from the Open Quantum Materials Database"}, "values": {"sites": {"Sb": {"isomer_shift_mm_per_s": -0.98, "quadrupole_coupling_mm_per_s": 14.31, "Vzz_1e21_V_per_m2": -32.6, "asymmetry": 0.06, "Vzz_axis": "at 55° to its shortest bond (to O)"}}}, "ground_state": {"method": "r²SCAN+rVV10", "program": "dft", "energy_above_hull_meV_per_atom": 0, "magnetic_order": "none"}, "notes_on_the_results": {"notes": ["By Löwdin's projections, Sb's valence shell holds 1.54 s and 2.24 p electrons, of which the p orbital along the axis of Vzz holds 0.96 electrons, and the two across it 0.64 each on average. These counts move charge from anions to cations, so they compare only between sites with like neighbours, and to about 0.03 electron. In our tests such counts followed large changes of a gradient, but not always those of about 10%. In a few test crystals an s electron was worth about −19 mm/s of shift, and a p electron +1."]}, "run_times": {"this_property": ["r²SCAN+rVV10 single point with electric field gradients (14 atoms, 120 k-points): 11 s on 16 vCPUs (AMD EPYC).", "r²SCAN+rVV10 single point (14 atoms, 120 k-points): 25 s on 16 vCPUs (Intel Xeon).", "Together these used 9.6 vCPU-minutes."]}}